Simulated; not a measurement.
{"formula": "GeSi3", "space_group": "P-4m2", "property": "a dopant's or impurity's charge states, levels and formation energy", "of": {"defect": "S on Ge's site"}, "series": ["Guests on Ge's site in GeSi3 (P-4m2)", "S on Ge's site in different crystals"], "results": {"r²SCAN": {"method": {"name": "r²SCAN supercell at one k-point, searched from several starting structures in PBEsol, corrected for its size, and set against HSE06's band edges, with the energies of the states that are stable or nearly so from a larger supercell of 96 atoms at four k-points", "program": "VASP 6.6.1 for the supercells and the alignment of the band edges, and our DFT code for the host's permittivities, gap in HSE06 and competing phases, with our own scripts for the search, the relaxations and the size correction", "known_error": "As it's run here, against 16 measured levels of s and p elements on a site (12 in Si or Ge), this method was 0.09 eV off on average, or 7% of the gap (34% at worst), where guessing mid-gap is 31% off. That passed our mark. It gave no value for 2 more. For impurities of all sorts it missed our pass mark in Ge, since it lacked over a fifth of the levels and it often mistook the change from one guest to another: 29 levels were 24% of the gap off on average, and mostly too high. The tests of the method as it's run here weren't blind: the calculation, and our rules for which values count, were refined after results on those cases had been seen, though nothing was fitted to them. Formation energies were checked only for 8 interstitial 3d metals in Si, and were 0.43 eV (16%) from measured ones on average, and mostly too low.", "formation_energies": "They are VASP's, all lowered by 0.03 eV, which is our DFT code's difference from it on single points at a charge of +1, each with its own elements. That is because VASP's PAW files here are lighter."}, "values": {"host_band_gap_in_HSE06_eV": 0.92, "stable_charges": [2, 1, 0], "further_charges_may_be_stable": true, "transition_levels": [{"charges": "+2/+1", "above_valence_band_eV": 0.36, "below_conduction_band_eV": 0.57}, {"charges": "+1/0", "above_valence_band_eV": 0.72, "below_conduction_band_eV": 0.21}], "formation_energy_with_fermi_level_at_valence_band_top_eV": {"+2": 1.56, "+1": 1.92, "0": 2.63}, "formation_energy_with_fermi_level_in_mid_gap_eV": 2.38, "growth_for_these_energies": {"favours_the_defect": "most", "chemical_potentials_from_elements_at_0_K_eV": {"S": -1.14, "Ge": 0.0}, "in_equilibrium_with": ["the phases into which the crystal would decompose, in its place", "elemental Ge", "elemental Si", "solid SiS₂ from the Materials Project"]}, "unpaired_electrons": {"+2": 0, "+1": 1, "0": 0}, "capture_of_a_carrier": {"check_of_the_relaxation_energy": {"method": "r²SCAN in VASP, on its own structures, corrected for each cell's size", "in_the_first_supercell_at_one_k_point_eV": 0.06, "in_96_atoms_with_four_k_points_eV": 0.02}, "charge_before": 2, "captures": "electron", "zero_phonon_line_eV": 0.56, "relaxation_energy_eV": 0.06, "mean_phonon_energy_meV": null, "huang_rhys_factor": null, "classical_barrier_to_nonradiative_capture_eV": null, "emission_peak_if_radiative_eV": 0.5, "emission_width_at_300_K_eV": 0.13}}, "bader_charges": {"method": "Bader's partition of r²SCAN's density in our DFT code, on VASP's structures and spins, in units of e. They are usually much smaller than formal charges.", "doubt": "For this defect, or for many in silicon, our DFT code warned of the partition, or left some electrons in basins without a nucleus. So all these charges may be far off.", "by_the_cell's_charge": {"+2": {"guest": -1.24, "atom_that_it_replaces": -0.37, "nearest_neighbours": [{"element": "Si", "count": 4, "mean_charge": 0.21, "in_the_perfect_crystal": 0.16}]}, "+1": {"guest": -1.13, "atom_that_it_replaces": -0.37, "nearest_neighbours": [{"element": "Si", "count": 4, "mean_charge": 0.17, "in_the_perfect_crystal": 0.16}]}, "0": {"guest": -1.05, "atom_that_it_replaces": -0.37, "nearest_neighbours": [{"element": "Si", "count": 4, "mean_charge": 0.14, "in_the_perfect_crystal": 0.16}]}}}, "second_code": {"method": "Our DFT code repeated the stable states in r²SCAN as single points on VASP's structures and spins, with its own PAW files and its own energies of the elements. It then searched each for a lower electronic state, with the spin free and the atoms held. The structures, the band edges, any change in a larger supercell and any hydrogen-like estimate are taken from the first calculation, so those aren't checked.", "levels_above_valence_band": {"(+2/+1)": {"VASP_eV": 0.36, "dft_eV": 0.37, "difference_as_percent_of_the_gap": 0.8}, "(+1/0)": {"VASP_eV": 0.72, "dft_eV": 0.74, "difference_as_percent_of_the_gap": 2.7}}, "formation_energy_from_the_elements_in_mid_gap": {"VASP_eV": 1.28, "dft_eV": 1.24, "difference_as_percent": -2.7}, "search_by_charge": {"+2": "It found no state more than 0.05 eV lower.", "+1": "It found no state more than 0.05 eV lower.", "0": "It found no state more than 0.05 eV lower."}}, "g0w0": {"method": "Our DFT code ran G₀W₀ from r²SCAN, without spin–orbit coupling, on the host's own cell, with a k-mesh of 4×4×3, and on the defect's closed shells, with the supercell's 48 sites and one k-point. A closed shell's quasiparticle gives the level with the atoms held, and our own code corrects that for the cell's size, taking its charge as a point. VASP's energy of the relaxation that follows is added where an electron leaves, and subtracted where one arrives. A level that takes several electrons at once is the mean of its steps. These levels weren't converged in the cell's size or checked against measurements, and a d or f level can depend strongly on the functional from which G₀W₀ starts.", "host's_gap_eV": 1.05, "levels": {"(+2/+1)": {"r²SCAN's_level_as_percent_of_HSE06's_gap": 39, "G₀W₀'s_level_above_its_valence_band_eV": 0.41, "as_percent_of_its_gap": 39, "steps": [{"from_charge": 2, "to_charge": 1, "G₀W₀'s_level_with_the_atoms_held_eV": 0.46, "r²SCAN's_relaxation_energy_eV": 0.06, "change_in_a_larger_supercell_eV": 0.01}]}}}}, "HSE06": {"method": {"name": "HSE06 supercell at one k-point, with the atoms relaxed from where r²SCAN left them after a search in PBEsol, and corrected for its size, with r²SCAN's changes of energy in a larger supercell of 96 atoms at four k-points", "program": "Our DFT code, after the semilocal runs in VASP 6.6.1, with our own scripts for the search, the relaxations and the size correction", "known_error": "As it's run here, against 18 measured levels of s and p elements on a site (13 in Si or Ge), this method was 0.08 eV off on average, or 9% of the gap (36% at worst), and mostly too high, where guessing mid-gap is 32% off. That passed our mark. For impurities of all sorts it missed our pass mark in Ge, since it lacked over a fifth of the levels and it often mistook the change from one guest to another: 30 levels were 24% of the gap off on average, and mostly too high. The tests of the method as it's run here weren't blind: the calculation, and our rules for which values count, were refined after results on those cases had been seen, though nothing was fitted to them."}, "values": {"host_band_gap_eV": 0.91, "stable_charges": [2, 1, 0], "further_charges_may_be_stable": true, "transition_levels": [{"charges": "+2/+1", "above_valence_band_eV": 0.42, "below_conduction_band_eV": 0.5}, {"charges": "+1/0", "above_valence_band_eV": 0.63, "below_conduction_band_eV": 0.28, "doubt": "One of its states may have a widely spread carrier, so it is less sure"}], "capture_of_a_carrier": {"check_of_the_relaxation_energy": {"method": "r²SCAN in VASP, on its own structures, corrected for each cell's size", "in_the_first_supercell_at_one_k_point_eV": 0.06, "in_96_atoms_with_four_k_points_eV": 0.02}, "charge_before": 2, "captures": "electron", "zero_phonon_line_eV": 0.5, "relaxation_energy_eV": 0.05, "mean_phonon_energy_meV": null, "huang_rhys_factor": null, "classical_barrier_to_nonradiative_capture_eV": null, "emission_peak_if_radiative_eV": 0.45, "emission_width_at_300_K_eV": 0.12}}}, "DD-RSH-CAM": {"method": {"name": "DD-RSH-CAM supercell at one k-point, with the atoms relaxed from where r²SCAN left them after a search in PBEsol, and corrected for its size, with r²SCAN's changes of energy in a larger supercell of 96 atoms at four k-points", "program": "Our DFT code, after the semilocal runs in VASP 6.6.1, with our own scripts for the search, the relaxations and the size correction", "known_error": "As it's run here, against 16 measured levels of s and p elements on a site (13 in Si or Ge), this method was 0.10 eV off on average, or 10% of the gap (42% at worst), and mostly too high, where guessing mid-gap is 31% off. That passed our mark. It gave no value for 2 more. For impurities of all sorts it missed our pass mark in Ge, since it lacked over a fifth of the levels and it often mistook the change from one guest to another: 30 levels were 23% of the gap off on average, and mostly too high. The tests of the method as it's run here weren't blind: the calculation, and our rules for which values count, were refined after results on those cases had been seen, though nothing was fitted to them."}, "values": {"host_band_gap_eV": 0.86, "stable_charges": [2, 1, 0], "further_charges_may_be_stable": true, "transition_levels": [{"charges": "+2/+1", "above_valence_band_eV": 0.34, "below_conduction_band_eV": 0.52}, {"charges": "+1/0", "above_valence_band_eV": 0.54, "below_conduction_band_eV": 0.32, "doubt": "One of its states may have a widely spread carrier, so it is less sure"}], "capture_of_a_carrier": {"check_of_the_relaxation_energy": {"method": "r²SCAN in VASP, on its own structures, corrected for each cell's size", "in_the_first_supercell_at_one_k_point_eV": 0.06, "in_96_atoms_with_four_k_points_eV": 0.02}, "charge_before": 2, "captures": "electron", "zero_phonon_line_eV": 0.52, "relaxation_energy_eV": 0.04, "mean_phonon_energy_meV": null, "huang_rhys_factor": null, "classical_barrier_to_nonradiative_capture_eV": null, "emission_peak_if_radiative_eV": 0.48, "emission_width_at_300_K_eV": 0.11}}}}, "agreement": "The functionals r²SCAN, HSE06 and DD-RSH-CAM agree that this defect can turn positive (a donor level), and that it is stable at a charge of +2, +1 and 0. A level counts here however deep it is, and needn't dope the crystal. Further charges may be stable in each. Of the levels that can be compared, (+1/0) differs most: r²SCAN, HSE06 and DD-RSH-CAM put it 78%, 69% and 63% of the way up their gaps, and differ by 15% of the gap. These results aren't independent: the hybrids start from r²SCAN's structures and spins, or from each other's, and try no other charge, and r²SCAN takes HSE06's band edges.", "formation_energy_from_the_elements_in_mid_gap": {"about": "The guest comes from its element at 0 K, and any atom that it replaces returns to its own, so no compound limits their chemical potentials. The Fermi level is in the middle of HSE06's gap, and each method has its own lowest charge there. The elements have r²SCAN's structures and magnetic orders in each method, but for weak moments and moves worth under 0.05 eV, and any change that r²SCAN found in a larger supercell is added in each. Unless it's noted otherwise, the r²SCAN and rev-vdW-DF2 values are VASP's, shifted by our DFT code's difference from it on single points in r²SCAN. The HSE06 value comes from the same code and supercells as its levels, with no dispersion forces. The rev-vdW-DF2 value comes from single points in VASP on r²SCAN's structures and spins, at each charge within 0.5 eV of the lowest in r²SCAN. HSE06's and rev-vdW-DF2's formation energies haven't been checked against measurements.", "r²SCAN": {"program": "VASP, shifted towards our DFT code", "charge": 1, "energy_eV": 1.24}, "HSE06": {"program": "our DFT code", "charge": 1, "energy_eV": 1.35, "by_charge_with_fermi_level_at_valence_band_top_eV": {"+2": 0.47, "+1": 0.89, "0": 1.52}}, "rev-vdW-DF2": {"program": "VASP, shifted towards our DFT code", "charge": 1, "energy_eV": 0.97}, "agreement": {"on_the_sign": "they agree", "spread_eV": 0.38, "spread_as_percent_of_the_mean_size": 32}}, "explaining_quantities": {"about": "These are for the first supercell, and the charges that came out stable, except those whose energy is only an estimate. Each functional relaxes from the last one's structure, and stops once it's predicted to gain under 8 meV more (16 in r²SCAN, after its first step), so distances may be a few hundredths of an Å off its own minimum, or still the last one's. One k-point can split bonds that should be equal, by as much as 6% for a soft centre in a narrow gap, and so a splitting of that size doesn't show a real distortion. A guest's move off its site may be false too. Orbitals are Kohn–Sham ones at the supercell's one k-point, which misses the band edges, and count from that functional's own valence-band top with no correction for the cell's charge, so they aren't transition levels. The nearest atoms needn't all be bonded.", "host_band_edges_on_r²SCAN's_structure_with_the_mean_potentials_aligned": {"r²SCAN": {"valence_band_top_eV": 0.0, "conduction_band_bottom_eV": 0.57}, "HSE06": {"valence_band_top_eV": -0.23, "conduction_band_bottom_eV": 0.69}}, "host_static_permittivity_in_r²SCAN_principal_values": [12.4, 12.4, 12.4], "r²SCAN": {"moments_and_shares": "within VASP's atomic spheres", "nearest_atoms_of_the_replaced_atom_Å": {"Si": [2.39, 2.39, 2.4, 2.4]}, "by_charge": {"+2": {"no_atom_moved_in_this_functional": true, "nearest_atoms_Å": {"Si": [2.41, 2.42, 2.41, 2.42]}, "guest_off_its_site_Å": 0.01, "largest_move_of_a_host_atom_Å": 0.06, "the_cell's_moment_μB": 0, "highest_filled_orbital": {"eV": -0.38, "percent_on_the_guest": 1}, "lowest_empty_orbital": {"eV": 0.56, "percent_on_the_guest": 15}}, "+1": {"no_atom_moved_in_this_functional": true, "nearest_atoms_Å": {"Si": [2.41, 2.44, 2.45, 2.46]}, "guest_off_its_site_Å": 0.02, "largest_move_of_a_host_atom_Å": 0.07, "the_cell's_moment_μB": 1, "moment_on_the_guest_μB": 0.03, "highest_filled_orbital": {"eV": 0.45, "percent_on_the_guest": 14}, "lowest_empty_orbital": {"eV": 0.73, "percent_on_the_guest": 13}}, "0": {"no_atom_moved_in_this_functional": true, "nearest_atoms_Å": {"Si": [2.39, 2.46, 2.49, 2.5]}, "guest_off_its_site_Å": 0.04, "largest_move_of_a_host_atom_Å": 0.12, "the_cell's_moment_μB": 0, "highest_filled_orbital": {"eV": 0.6, "percent_on_the_guest": 13}, "lowest_empty_orbital": {"eV": 1.05, "percent_on_the_guest": 8}}}}, "HSE06": {"moments_and_shares": "Hirshfeld's and Voronoi's, in our DFT code", "nearest_atoms_of_the_replaced_atom_Å": {"Si": [2.39, 2.39, 2.4, 2.4]}, "by_charge": {"+2": {"no_atom_moved_in_this_functional": true, "nearest_atoms_Å": {"Si": [2.41, 2.42, 2.41, 2.42]}, "guest_off_its_site_Å": 0.01, "largest_move_of_a_host_atom_Å": 0.06, "the_cell's_moment_μB": 0, "highest_filled_orbital": {"eV": -0.43, "percent_on_the_guest": 1}, "lowest_empty_orbital": {"eV": 0.97, "percent_on_the_guest": 7}}, "+1": {"no_atom_moved_in_this_functional": true, "nearest_atoms_Å": {"Si": [2.41, 2.44, 2.45, 2.46]}, "guest_off_its_site_Å": 0.02, "largest_move_of_a_host_atom_Å": 0.07, "the_cell's_moment_μB": 1, "moment_on_the_guest_μB": 0.07, "highest_filled_orbital": {"eV": 0.62, "percent_on_the_guest": 8}, "lowest_empty_orbital": {"eV": 1.11, "percent_on_the_guest": 6}}, "0": {"nearest_atoms_Å": {"Si": [2.38, 2.47, 2.5, 2.51]}, "guest_off_its_site_Å": 0.03, "largest_move_of_a_host_atom_Å": 0.12, "the_cell's_moment_μB": 0, "highest_filled_orbital": {"eV": 0.75, "percent_on_the_guest": 7}, "lowest_empty_orbital": {"eV": 1.44, "percent_on_the_guest": 5}}}}, "DD-RSH-CAM": {"moments_and_shares": "Hirshfeld's and Voronoi's, in our DFT code", "nearest_atoms_of_the_replaced_atom_Å": {"Si": [2.39, 2.39, 2.4, 2.4]}, "by_charge": {"+2": {"no_atom_moved_in_this_functional": true, "nearest_atoms_Å": {"Si": [2.41, 2.42, 2.41, 2.42]}, "guest_off_its_site_Å": 0.01, "largest_move_of_a_host_atom_Å": 0.06, "the_cell's_moment_μB": 0, "highest_filled_orbital": {"eV": -0.41, "percent_on_the_guest": 1}, "lowest_empty_orbital": {"eV": 0.9, "percent_on_the_guest": 7}}, "+1": {"no_atom_moved_in_this_functional": true, "nearest_atoms_Å": {"Si": [2.41, 2.44, 2.45, 2.46]}, "guest_off_its_site_Å": 0.02, "largest_move_of_a_host_atom_Å": 0.07, "the_cell's_moment_μB": 1, "moment_on_the_guest_μB": 0.07, "highest_filled_orbital": {"eV": 0.52, "percent_on_the_guest": 7}, "lowest_empty_orbital": {"eV": 1.03, "percent_on_the_guest": 6}}, "0": {"no_atom_moved_in_this_functional": true, "nearest_atoms_Å": {"Si": [2.39, 2.46, 2.49, 2.5]}, "guest_off_its_site_Å": 0.04, "largest_move_of_a_host_atom_Å": 0.12, "the_cell's_moment_μB": 0, "highest_filled_orbital": {"eV": 0.63, "percent_on_the_guest": 6}, "lowest_empty_orbital": {"eV": 1.37, "percent_on_the_guest": 4}}}}}, "structure": {"host": {"relaxed_in": "r²SCAN", "relaxed_by": "our DFT code", "cell": {"a": 3.886, "c": 5.493}, "sites": [["Ge", "1a", 0, 0, 0], ["Si", "1c", 0.5, 0.5, 0.5], ["Si", "2g", 0, 0.5, 0.2549]], "starting_structure": "an ordered model of a disordered alloy, made by putting other elements into a structure from the Materials Project or the Crystallography Open Database and relaxing it with the learned potential PET-OMat"}, "defect_in_r²SCAN": {"supercell_vectors_Å": [[-3.886, -7.771, -5.493], [3.886, -7.771, 5.493], [-7.771, 3.886, 5.493]], "the_16_nearest_atoms_from_the_guest_by_charge_Å": {"+2": [["Si", -0.01, 1.96, 1.41], ["Si", -0.01, -1.96, 1.41], ["Si", 1.96, 0.0, -1.41], ["Si", -1.98, 0.01, -1.4], ["Si", 1.9, -1.96, -2.73], ["Si", -1.91, -1.95, -2.73], ["Si", 1.96, 1.89, 2.74], ["Si", 1.91, 1.96, -2.73], ["Si", -1.92, 1.97, -2.73], ["Si", -1.97, -1.91, 2.75], ["Si", 1.96, -1.91, 2.75], ["Ge", 3.88, -0.01, 0.03], ["Si", -1.96, 1.91, 2.75], ["Ge", -3.89, 0.01, 0.07], ["Ge", -0.02, -3.89, -0.03], ["Ge", 0.02, 3.9, -0.03]], "+1": [["Si", -1.96, 0.0, -1.4], ["Si", 1.96, 0.0, -1.46], ["Si", -0.04, 1.99, 1.43], ["Si", -0.04, -2.0, 1.43], ["Ge", 3.85, -0.01, 0.03], ["Si", 1.94, 1.91, 2.74], ["Si", -1.92, -1.96, -2.73], ["Si", 1.9, -1.96, -2.74], ["Si", 1.93, -1.92, 2.75], ["Si", -1.92, 1.96, -2.73], ["Ge", -3.87, 0.0, 0.05], ["Si", 1.91, 1.96, -2.75], ["Ge", -0.03, -3.89, -0.02], ["Ge", 0.0, 3.89, -0.01], ["Si", -1.98, 1.93, 2.76], ["Si", -1.98, -1.93, 2.76]], "0": [["Si", -1.94, 0.0, -1.39], ["Si", 1.96, 0.01, -1.5], ["Si", -0.07, 2.02, 1.47], ["Si", -0.08, -2.02, 1.47], ["Ge", 3.82, 0.0, 0.03], ["Ge", -3.86, 0.0, 0.06], ["Si", -1.94, 1.96, -2.71], ["Si", 1.89, -1.96, -2.74], ["Si", -1.93, -1.97, -2.71], ["Si", 1.9, -1.94, 2.77], ["Si", 1.91, 1.94, 2.76], ["Ge", -0.05, -3.88, 0.01], ["Ge", -0.02, 3.88, 0.01], ["Si", 1.91, 1.97, -2.76], ["Si", -2.0, 1.95, 2.78], ["Si", -2.01, -1.94, 2.79]]}}}, "notes": {"on all the methods": ["Charges from +2 to 0 were calculated, in a supercell of 48 atoms whose images lie 10.3 Å apart. There, at one mean-value k-point, away from Γ, VASP relaxed 29 defect structures with PBEsol, and then, with r²SCAN, the best at each charge that the defect held. A relaxation stops, often at its first step in the second functional, once it is predicted to gain under 4 meV more in the first or 8 meV in the second (16 after its first step), and that gain is counted. One that runs out of steps may have up to 50 meV left. The size correction (after Kumagai and Oba) uses a static permittivity of 12.4. Of the structures in PBEsol, 20 began from random distortions, at charges of +2, +1 and 0. Where PBEsol left other forms near the best there, the lowest few were relaxed in r²SCAN too. That stage found no clearly lower state that is counted. Since the first supercell's size can decide between close structures, one more of them, at a charge of +1, was relaxed in r²SCAN in a larger one too. No clearly lower state came of that.", "No run was made at a negative charge, since the search stops where PBEsol shows no level of the defect's own for more electrons, so such a state isn't ruled out.", "Only the nearest neighbours are listed, so longer bonds may be left out.", "Every value leaves out spin–orbit coupling, which in r²SCAN narrows the host's gap by 0.04 eV (7%).", "The host was relaxed with its symmetry kept. On a coarser k-mesh that both codes took, VASP's gap with the supercell's PAW files differs from our DFT code's in HSE06 by +0.010 eV (+1.1%), and in DD-RSH-CAM by +0.031 eV (+3.5%).", "DD-RSH-CAM's share of exact exchange comes from the electronic permittivity in r²SCAN, and wasn't made self-consistent. Fitted to the screening in the random-phase approximation on r²SCAN's bands, its inverse range is 1.23 Å⁻¹.", "The search can still miss a lower structure. In 91 settled defects of a random sample, twelve further random starting structures at each charge that they held lowered the least energy at some Fermi level by over 0.1 eV in 11, in r²SCAN's first supercell. The median of those falls was 0.4 eV (17% of the gap), and the largest 1.9 eV. Counting unstable charges too, 27 of 424 states fell by over 0.1 eV. This record's values include no such further random structures.", "To scale any error here, 0.1 eV is 11% of this crystal's gap in HSE06. The tests and other runs of ours that the methods' notes cite mostly used earlier builds of the programs."], "on r²SCAN": ["Aligned by the mean electrostatic potential, HSE06's valence-band top lies 0.23 eV below r²SCAN's, and its conduction-band bottom 0.12 eV above r²SCAN's, whose gap is 0.57 eV with the supercell's settings. Unless it is said below, a deep level stays put while those edges move, so its depth changes by that edge's shift.", "With r²SCAN, VASP also relaxed the states that are stable or nearly so in a larger supercell, of 96 atoms whose images lie 13.5 Å apart, and corrected them likewise. That changed their energies by +0.01 eV at +2, +0.02 eV at +1 and −0.14 eV at 0. In that cell they and the perfect crystal were last relaxed with four k-points in place of one, which by itself changed their energies by up to 0.10 eV, except that a state with a trapped or a widely spread carrier kept one, and takes that change from a state without it. The results include those changes, while the structures and the relaxation that follows a capture are the first cell's. Any other charge takes the change of the nearest one that was repeated. Counting from the valence-band top, the first cell alone gave (+2/+1) at 0.35 eV; (+1/0) at 0.88 eV. A still larger cell might move (+1/0) by up to as much again, either way.", "Where one more hole or electron leaves the structure and the other spins much as they were, the number of such carriers that are taken to move with their band edge grows by at most one, and beyond the stable charges it doesn't fall. ", "At a charge of 0 the electron has a wide orbital made of the band's own states, so that electron's energy is counted from the conduction-band bottom, and moves with it from r²SCAN to HSE06.", "At a charge of +2, it has 4 Si at 2.42 Å, where Ge had 4 Si at 2.39 Å. At a charge of +1, with one unpaired electron and 60% of the atoms' spin on three Si and one S, it has 4 Si at 2.41 to 2.46 Å, where Ge had 4 Si at 2.39 Å. At a charge of 0, it has 4 Si at 2.39 to 2.50 Å, where Ge had 4 Si at 2.39 Å.", "These energies put the crystal 8 meV per atom above its competing phases of other formulas, which is within the functional's error, so it is taken as level with them, which narrows the chemical potentials' range or fixes them.", "At a charge of +2 the defect can capture an electron from the conduction-band bottom, which frees 0.56 eV. The atoms then move, by 0.8 amu^½ Å in mass-weighted distance, and give 0.06 eV to phonons, so the emission peaks at 0.50 eV. They relax too little within the cell for the phonons' energy to be told from noise, but by a classical estimate the band is 0.13 eV wide at half its height at 300 K. As it came, that energy is 36 meV, for a Huang–Rhys factor of 1.8, which is only for information. The two states' parabolas cross 0.99 eV up, which is the classical barrier to capture without light. Any error in HSE06's gap passes into these energies. With so little relaxation the barrier can't be told from noise either. In our tests of an earlier version of this method in GaN, emission peaks were 0.15 to 0.9 eV too low, or 4 to 26% of its gap.", "The chemical potentials rest on energies at 0 K in r²SCAN, by our DFT code, of the elements, the host and any competing phases, each relaxed within its symmetry and searched for lower magnetic states in small cells. Those phases were picked from lists of known and predicted crystals by earlier calculations and learned potentials' estimates, so one may have been missed. Unmeasured cells that seem to be only the host with a little of the guest weren't counted."], "on HSE06": ["Our DFT code then relaxed the perfect cell and four of the defect's structures in HSE06, on the same lattice. The perfect cell's atoms hardly moved. The valence-band top and the gap of 0.91 eV are HSE06's by our DFT code for the crystal's own cell, whose atoms were relaxed likewise, but on a k-mesh and with its symmetry kept. That narrowed the gap by 0.01 eV.", "A carrier is widely spread in the hybrid. Such an electron's level is less sure.", "At each structure's end our DFT code searched for a lower electronic state, with the net spin free. The atoms were held in that search, so it can miss a state that is lower only once they have moved. For the states that count it found none more than 0.03 eV lower.", "With r²SCAN, VASP also relaxed the states that are stable or nearly so in a larger supercell, of 96 atoms whose images lie 13.5 Å apart, and corrected them likewise. That changed their energies by +0.01 eV at +2, +0.02 eV at +1 and −0.14 eV at 0. In that cell they and the perfect crystal were last relaxed with four k-points in place of one, which by itself changed their energies by up to 0.10 eV, except that a state with a trapped or a widely spread carrier kept one, and takes that change from a state without it. HSE06 wasn't run in that cell, and its energies at those charges are given the same changes. A still larger cell might move a level by up to as much again, either way. Any other charge takes the change of the nearest one that was repeated.", "As the Fermi level rises through the gap, the defect's charge goes from +2 to +1, then 0. (+2/+1) lies 0.42 eV above the valence-band top and 0.50 eV below the conduction-band bottom. (+1/0) lies 0.63 eV above the valence-band top and 0.28 eV below the conduction-band bottom. No negative state was found to be stable in the gap.", "Counting from the valence-band top, the study from r²SCAN's energies, in HSE06's gap of 0.92 eV on r²SCAN's structure, has (+2/+1) at 0.36 eV; (+1/0) at 0.72 eV.", "At a charge of +2, it has 4 Si at 2.42 Å, where Ge had 4 Si at 2.39 Å. At a charge of +1, with one unpaired electron and 46% of the atoms' spin on four Si and one S, it has 4 Si at 2.41 to 2.46 Å, where Ge had 4 Si at 2.39 Å. At a charge of 0, it has 4 Si at 2.38 to 2.51 Å, where Ge had 4 Si at 2.39 Å.", "The defect's own relaxation in HSE06 gained 0.00 eV at +2, 0.00 eV at +1 and 0.00 eV at 0. At a charge of 0 a carrier has a wide orbital, which in so small a cell gains up to 0.13 eV too much by exchange with itself, so it may be bound that much less.", "At a charge of +2 the defect can capture an electron from the conduction-band bottom, which frees 0.50 eV. The atoms then move, by 0.8 amu^½ Å in mass-weighted distance, and give 0.05 eV to phonons, so the emission peaks at 0.45 eV. They relax too little within the cell for the phonons' energy to be told from noise, but by a classical estimate the band is 0.12 eV wide at half its height at 300 K. As it came, that energy is 35 meV, for a Huang–Rhys factor of 1.4, which is only for information. The two states' parabolas cross 0.98 eV up, which is the classical barrier to capture without light. Any error in HSE06's gap passes into these energies. With so little relaxation the barrier can't be told from noise either. This hybrid's light, as it's calculated here, wasn't checked against measurement.", "The charge +1 is stable by only 0.11 eV, which is within this method's error, so it may not be stable at all."], "on DD-RSH-CAM": ["Our DFT code then relaxed the perfect cell and four of the defect's structures in DD-RSH-CAM, on the same lattice. The perfect cell's atoms hardly moved. The valence-band top and the gap of 0.86 eV are DD-RSH-CAM's by our DFT code for the crystal's own cell, whose atoms were relaxed likewise, but on a k-mesh and with its symmetry kept. That narrowed the gap by 0.03 eV. DD-RSH-CAM's share of exact exchange falls from 100% at short range to 8% at long range, which is the inverse of the crystal's electronic permittivity, and is half way between at 0.4 Å.", "A carrier is widely spread in the hybrid. Such an electron's level is less sure.", "At each structure's end our DFT code searched for a lower electronic state, with the net spin free. The atoms were held in that search, so it can miss a state that is lower only once they have moved. For the states that count it found none more than 0.03 eV lower.", "With r²SCAN, VASP also relaxed the states that are stable or nearly so in a larger supercell, of 96 atoms whose images lie 13.5 Å apart, and corrected them likewise. That changed their energies by +0.01 eV at +2, +0.02 eV at +1 and −0.14 eV at 0. In that cell they and the perfect crystal were last relaxed with four k-points in place of one, which by itself changed their energies by up to 0.10 eV, except that a state with a trapped or a widely spread carrier kept one, and takes that change from a state without it. DD-RSH-CAM wasn't run in that cell, and its energies at those charges are given the same changes. A still larger cell might move a level by up to as much again, either way. Any other charge takes the change of the nearest one that was repeated.", "As the Fermi level rises through the gap, the defect's charge goes from +2 to +1, then 0. (+2/+1) lies 0.34 eV above the valence-band top and 0.52 eV below the conduction-band bottom. (+1/0) lies 0.54 eV above the valence-band top and 0.32 eV below the conduction-band bottom. No negative state was found to be stable in the gap.", "Counting from the valence-band top, the study from r²SCAN's energies, in HSE06's gap of 0.9 eV, has (+2/+1) at 0.36 eV; (+1/0) at 0.72 eV. That puts (+2/+1) 0.56 eV and (+1/0) 0.20 eV below HSE06's conduction-band bottom.", "At a charge of +2, it has 4 Si at 2.42 Å, where Ge had 4 Si at 2.39 Å. At a charge of +1, with one unpaired electron and 45% of the atoms' spin on four Si and one S, it has 4 Si at 2.41 to 2.46 Å, where Ge had 4 Si at 2.39 Å. At a charge of 0, it has 4 Si at 2.39 to 2.50 Å, where Ge had 4 Si at 2.39 Å.", "The defect's own relaxation in DD-RSH-CAM gained 0.00 eV at +2, 0.00 eV at +1 and 0.00 eV at 0. At a charge of 0 a carrier has a wide orbital, which in so small a cell gains up to 0.16 eV too much by exchange with itself, so it may be bound that much less.", "At a charge of +2 the defect can capture an electron from the conduction-band bottom, which frees 0.52 eV. The atoms then move, by 0.8 amu^½ Å in mass-weighted distance, and give 0.04 eV to phonons, so the emission peaks at 0.48 eV. They relax too little within the cell for the phonons' energy to be told from noise, but by a classical estimate the band is 0.11 eV wide at half its height at 300 K. As it came, that energy is 37 meV, for a Huang–Rhys factor of 1.2, which is only for information. The two states' parabolas cross 1.3 eV up, which is the classical barrier to capture without light. Any error in DD-RSH-CAM's gap passes into these energies. With so little relaxation the barrier can't be told from noise either. This hybrid's light, as it's calculated here, wasn't checked against measurement.", "The charge +1 is stable by only 0.10 eV, which is within this method's error, so it may not be stable at all."]}, "run_times": ["HSE06 single point, with a search for lower states, in our DFT code, 2 runs (48 atoms): 65 to 75 s each on 8 vCPUs (AMD EPYC).", "HSE06 relaxation, with a search for lower states, in our DFT code, 5 runs (48 atoms): 29 to 276 s each on 8 vCPUs (AMD EPYC, Intel Xeon).", "HSE06 band edges of the host in our DFT code (4 atoms): 4 s on 16 vCPUs (AMD EPYC).", "HSE06 relaxation of the host's own cell in our DFT code (4 atoms): 11 s on 8 vCPUs (Intel Xeon).", "HSE06 band edges of the host in our DFT code (4 atoms): 14 s on 8 vCPUs (Intel Xeon).", "DD-RSH-CAM single point, with a search for lower states, in our DFT code, 2 runs (48 atoms): 68 to 152 s each on 8 vCPUs (AMD EPYC, Intel Xeon).", "DD-RSH-CAM relaxation, with a search for lower states, in our DFT code, 5 runs (48 atoms): 33 to 339 s each on 8 vCPUs (AMD EPYC, Intel Xeon).", "DD-RSH-CAM band edges of the host in our DFT code (4 atoms): 4 s on 16 vCPUs (AMD EPYC).", "DD-RSH-CAM relaxation of the host's own cell in our DFT code (4 atoms): 11 s on 8 vCPUs (AMD EPYC).", "DD-RSH-CAM band edges of the host in our DFT code (4 atoms): 12 s on 8 vCPUs (Intel Xeon).", "HSE06 single point of a reference in our DFT code, 2 runs (2 to 32 atoms): 16 to 44 s each on 8 vCPUs (AMD EPYC).", "r²SCAN single point, with a search for lower states, in our DFT code, 4 runs (48 atoms): 25 to 49 s each on 8 vCPUs (AMD EPYC, Intel Xeon).", "r²SCAN single point of a reference in our DFT code, 2 runs (2 to 32 atoms): 4 to 5 s each on 8 vCPUs (AMD EPYC).", "G₀W₀ of the host in our DFT code (4 atoms): 14 s on 16 vCPUs (Intel Xeon).", "G₀W₀ of a doped supercell in our DFT code (48 atoms): 62 s on 16 vCPUs (Intel Xeon)."]}